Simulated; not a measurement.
{"formula": "Zr2Pd4ZnAl", "space_group": "P-3m1", "property": "orbital make-up of the electronic states", "method": {"name": "r²SCAN, with Löwdin's projections of the states", "program": "our DFT code", "known_error": "In our tests on 61 crystals, our DFT code and VASP agreed within 0.05 eV on a centre and 1 point on a share nine times in ten, but another choice of orbitals often changes a share by 10 to 60% of itself, and typically moves a centre by 0.1 eV, or by 0.3 for an early metal's d and 0.7 for a metal's p."}, "notes": ["Our DFT code projects the states on free atoms' orbitals, made orthogonal by Löwdin's method, and our own script averages over energy, so counts and shares are approximate.", "A shell's centre is the mean energy of the middle 80% of its filled states, over all its element's atoms, and its marks are the means around their 10% and 90% points. Its count includes its share of the bonds, so a formally empty shell has one too.", "In our tests against measurement (in arXiv:1505.05245 and arXiv:2007.11150), r²SCAN put the d states of Zn and Cd 1.6 to 3.2 eV too high.", "Energies are from the Fermi level, and states are counted down to −12 eV, or −17 for Zr 4d, Zn 3d and Al 3p. A shell may have gaps between its marks, so its centre is a mean and needn't be a level. Weight in a distant band can pull a mark far out, and the centre too.", "Densities of states are of both spins, and are converged to about 5%, except beside narrow peaks and in dips. Those at the Fermi level are averaged over about 0.1 eV, so beside a steep edge they take in its tail.", "The rest of the states lies in shells that aren't named, such as most elements' outer s, or in no orbital, as between the atoms. Most metals' empty p shells aren't projected on, so their neighbours' counts and shares take in part of that weight."], "values": {"filled_shells": {"Zr 4d": {"electrons_per_atom": 2.9, "centre_eV": -2.5, "lower_mark_eV": -5.5, "upper_mark_eV": -0.3}, "Pd 4d": {"electrons_per_atom": 9.3, "centre_eV": -3.79, "lower_mark_eV": -5.3, "upper_mark_eV": -2.3}, "Zn 3d": {"electrons_per_atom": 10.0, "centre_eV": -7.39, "lower_mark_eV": -7.5, "upper_mark_eV": -6.7}, "Al 3p": {"electrons_per_atom": 2.3, "centre_eV": -3.06, "lower_mark_eV": -5.7, "upper_mark_eV": -0.4}}, "states_at_the_fermi_level_per_eV_per_atom": 0.61, "mean_states_per_eV_per_atom_in_ranges_from_the_fermi_level": {"−1.5 to 0 eV": 0.46, "−0.3 to 0 eV": 0.52, "0 to 0.3 eV": 0.67, "0 to 1.5 eV": 0.53}, "shares_at_the_fermi_level_percent": {"Zr 4d": 45, "Al 3p": 14, "Pd 4d": 13, "the rest": 27}, "states_at_the_fermi_level_per_eV_per_atom_of_its_element": {"Zr 4d": 1.11, "Pd 4d": 0.16, "Zn 3d": 0.01, "Al 3p": 0.71}}, "structure": {"cell": {"a": 4.282, "c": 8.573}, "sites": [["Zr", "2d", "1/3", "2/3", 0.2493], ["Pd", "2d", "1/3", "2/3", 0.586], ["Pd", "2d", "1/3", "2/3", 0.9128], ["Zn", "1a", 0, 0, 0], ["Al", "1b", 0, 0, 0.5]], "relaxed_in": "r²SCAN", "starting_structure": "a calculated one from the Open Quantum Materials Database"}, "ground_state": {"method": "r²SCAN", "program": "our DFT code", "energy_above_hull_meV_per_atom": 15, "magnetic_order": "none"}, "notes_on_the_results": {"notes": ["Within 1.5 eV of the Fermi level the density of states, per eV and atom and averaged over about 0.1 eV, is highest (0.74) at +0.10 eV. Within 1.5 eV of the Fermi level it is lowest (0.23) at the upper end of that range."]}, "run_times": {"this_property": ["Our DFT code, r²SCAN single point with density of states (8 atoms, 400 k-points, 2,592-point k-mesh for the density of states): 16 s on 16 vCPUs (AMD EPYC)."]}}